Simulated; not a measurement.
{"formula": "Cu2MnSbO4", "space_group": "P-3m1", "property": "orbital make-up of the electronic states", "method": {"name": "r²SCAN+U (U = 1.7 eV on Mn), with Löwdin's projections of the states", "program": "our DFT code", "known_error": "In our tests on eleven compounds of Cr to Ni, VASP's U, which acts on other orbitals than our DFT code's, gave the d states 1 to 9 points more of the valence edge, in one made the lowest empty state another band's, and moved the d states' centre up by up to 0.4 eV and the anion's p down by up to 0.6 in the five where those were compared, while another choice of orbitals often changes a share by 10 to 60% of itself."}, "notes": ["Our DFT code projects the states on free atoms' orbitals, made orthogonal by Löwdin's method, and our own script averages over energy, so counts and shares are approximate.", "A shell's centre is the mean energy of the middle 80% of its filled states, over all its element's atoms, and its marks are the means around their 10% and 90% points. Its count includes its share of the bonds, so a formally empty shell has one too.", "What a shell has below the lowest energy that is counted, as in the 2s bands of N, O and F, is left out, so its count can be short.", "Energies are from the Fermi level, and states are counted down to −12 eV, or −17 for Sb 5s. A shell may have gaps between its marks, so its centre is a mean and needn't be a level. Weight in a distant band can pull a mark far out, and the centre too.", "The U lowers the filled states of the shell that it acts on and raises the empty ones, so these figures depend on its size.", "Densities of states are of both spins, and are converged to about 5%, except beside narrow peaks and in dips. Those at the Fermi level are averaged over about 0.1 eV, so beside a steep edge they take in its tail.", "The rest of the states lies in shells that aren't named, such as most elements' outer s, or in no orbital, as between the atoms. Most metals' empty p shells aren't projected on, so their neighbours' counts and shares take in part of that weight.", "These states are calculated without spin–orbit coupling, which would split Sb 5p.", "The remaining notes are on the crystal's structure and ground state.", "r²SCAN+U can choose the wrong magnetic order, or give one to a crystal that really has none."], "caution": "The crystal's structure or ground state is in some doubt; see the notes after the results.", "values": {"filled_shells": {"Cu 3d": {"electrons_per_atom": 9.5, "centre_eV": -1.89, "lower_mark_eV": -3.9, "upper_mark_eV": -1.0}, "Mn 3d": {"electrons_per_atom": 5.0, "centre_eV": -3.89, "lower_mark_eV": -6.0, "upper_mark_eV": -1.5}, "Sb 5s": {"electrons_per_atom": 1.8, "centre_eV": -7.57, "lower_mark_eV": -10.5, "upper_mark_eV": -0.5}, "Sb 5p": {"electrons_per_atom": 1.4, "centre_eV": -6.33, "lower_mark_eV": -7.9, "upper_mark_eV": -3.1}, "O 2p": {"electrons_per_atom": 5.1, "centre_eV": -4.77, "lower_mark_eV": -7.2, "upper_mark_eV": -1.4}}, "mean_states_per_eV_per_atom_in_ranges_from_the_fermi_level": {"−1.5 to 0 eV": 0.68, "−0.3 to 0 eV": 0.4, "0 to 0.3 eV": 0.21, "0 to 1.5 eV": 0.1}, "shares_at_the_fermi_level_percent": {"O 2p": 49, "Cu 3d": 20, "Mn 3d": 16, "Sb 5s": 10, "the rest": 5}}, "structure": {"cell": {"a": 3.323, "c": 11.58}, "sites": [["Cu", "2d", "1/3", "2/3", 0.2339], ["Mn", "1a", 0, 0, 0], ["Sb", "1b", 0, 0, 0.5], ["O", "2d", "1/3", "2/3", 0.0796], ["O", "2d", "1/3", "2/3", 0.392]], "relaxed_in": "r²SCAN+U (U = 1.7 eV on Mn)", "starting_structure": "a calculated one from the Alexandria database"}, "ground_state": {"method": "r²SCAN+U", "program": "our DFT code", "energy_above_hull_meV_per_atom": 335, "magnetic_order": "ferromagnetic", "kind_of_order_is_decided_in_this_method": false}, "notes_on_the_results": {"notes": ["Within 1.5 eV of the Fermi level the density of states, per eV and atom and averaged over about 0.1 eV, is highest (1.58) at the lower end of that range. Unaveraged, it is under 0.002, as in a gap or a very light band, from about +0.57 to +0.82 eV.", "The remaining notes are on the crystal's structure and ground state.", "The magnetic order is undecided, since the lowest states are too close to rank with confidence.", "The Mn ions lie on a symmetry axis and, by a rough count from the net moment, may have their d level partly filled. Uniform strains that split it led to no clearly lower state, but no run started from a Jahn–Teller distortion that alternates from ion to ion. So r²SCAN+U could have missed a gap that needs such a distortion, or an order of the orbitals or charges.", "The electrons with a U may settle in several states, and this is the lowest that a search found in this cell.", "The crystal comes out as a metal with its U, which suits insulators: a U favours moments, and an order of charges or orbitals that would open a gap can be missed."]}, "run_times": {"this_property": ["Our DFT code, r²SCAN+U single point with density of states (8 atoms, 432 k-points, 3,174-point k-mesh for the density of states, spin-polarised): 30 s on 16 vCPUs (AMD EPYC)."]}}